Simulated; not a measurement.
{"formula": "HfTiW4", "space_group": "F-43m", "property": "optical response and colour of a metal", "method": {"name": "r²SCAN", "program": "dft", "known_error": "In our tests on 21 metals, its reflectance near 633 nm missed the measured one by 4 percentage points in the median, but by 19 to 28 in copper, TiN and AuAl₂, and in an earlier test by 38 in VN."}, "notes": ["The spectrum is that of independent particles, without local fields or spin–orbit coupling. The free electrons' damping isn't calculated, but taken as 0.1 eV. The transitions between bands are smeared by 0.1 eV, and their lifetimes, which would smooth peaks and dips, are left out.", "A reflectance is a flat surface's at normal incidence, and the colour is that of its mirror reflection in daylight. They and ε are means over polarisations. The film is free-standing and has that mean ε, and the sunlight is AM1.5G. The sphere is far smaller than the wavelength, and a value for a range is a mean over photon energy. The dip is the lowest clear local minimum from 390 to 750 nm, and its place is only rough.", "The lowest plasmon is taken as the first energy at which ε₁ rises through zero with an ε₂ under 2, or under 5 if that zero is sharp. The strongest peak of energy loss can lie far higher. Over 8 eV ε₁ often grazes zero, so the plasmon can be many eV wide, and another zero could have counted. Its energy hasn't been tested against measurement."], "values": {"unscreened_plasma_energy_of_free_electrons_eV": 4.61, "lowest_plasmon_eV": 20.92, "interband_onset_eV": null, "reflectance_percent": {"450 nm": 58, "550 nm": 60, "633 nm": 59, "650 nm": 59}, "permittivity_at_633_nm": {"ε1": 8.5, "ε2": 35}, "dip_in_reflectance": {"wavelength_nm": 410, "reflectance_percent": 50}, "interband_ε2": {"0.5 eV": 13, "0.75 eV": 17, "1 eV": 32, "1.25 eV": 35, "1.5 eV": 33, "2 eV": 35, "3 eV": 18, "5 eV": 11}, "colour_CIELAB": {"L*": 82, "a*": -1, "b*": 2, "C*": 2}, "sunlight_absorbed_by_an_opaque_piece_percent": 41, "daylight_through_a_10_nm_film_percent": 13, "absorption_of_a_small_sphere_in_water_um2_per_um3": {"400 to 700 nm": 9.8, "700 to 1350 nm": 3.1}, "mean_interband_ε2_from_800_to_2500_nm": 27}, "structure": {"cell": {"a": 7.516}, "sites": [["Hf", "4a", 0, 0, 0], ["Ti", "4c", 0.25, 0.25, 0.25], ["W", "16e", 0.6249, 0.6249, 0.6249]], "relaxed_in": "r²SCAN", "starting_structure": "a calculated one from the Materials Project"}, "ground_state": {"method": "r²SCAN", "program": "dft", "energy_above_hull_meV_per_atom": 61, "magnetic_order": "none"}, "notes_on_the_results": {"notes": ["The mean ε₁ first rises through zero at 0.67 eV, but with an ε₂ of 19 that is too damped to count as a plasmon. The lowest zero that is sharp, or has little loss, is the plasmon at 20.92 eV.", "Up to 8 eV, the mean ε₂ of the transitions between bands has a local peak of 36 at 1.8 eV. It is already over 1 at 0.3 eV, the lowest energy that is looked at, so no onset is given. A clear window, in which it stays under 1 just above the plasmon, is looked for only where the plasmon lies under 5 eV.", "The absorption of a small sphere of it in water has no strong, clear peak between 0.5 and 5 eV, but rises to 45 μm² per μm³ by 5 eV. The sphere's plasmon needs ε₁ near −3.5 and a small ε₂."]}, "run_times": {"this_property": ["r²SCAN single point with independent-particle optics (6 atoms, 8×8×8 k-mesh, 111 bands, k·p interpolation between the k-points): 40 s on 4 vCPUs (AMD EPYC)."]}}